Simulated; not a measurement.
{"formula": "MgZn3Se4", "space_group": "P-43m", "property": "a dopant's or impurity's charge states, levels and formation energy", "of": {"defect": "K on Zn's site"}, "series": ["Guests on Zn's site in MgZn3Se4 (P-43m)", "K on Zn's site in different crystals"], "results": {"r²SCAN": {"method": {"name": "r²SCAN supercell at one k-point, searched from several starting structures in PBEsol, corrected for its size, and set against HSE06's band edges", "program": "VASP 6.6.1 for the supercells and the alignment of the band edges, and our DFT code for the host's permittivities, gap in HSE06 and competing phases, with our own scripts for the search, the relaxations and the size correction", "known_error": "As it's run here, 23 levels of single acceptors were 0.20 eV from measured ones on average, or 48% of their mean depth, and mostly too deep. It gave no value for 1 more, which may be the harder ones. The tests of the method as it's run here weren't blind: the calculation, and our rules for which values count, were refined after results on those cases had been seen, though nothing was fitted to them. With earlier builds and no larger supercell, a blind test missed our pass mark on 15 acceptors, whose depths were 0.20 eV from measured ones on average (75% of the mean depth), and mostly too large. Formation energies were checked only for 8 interstitial 3d metals in Si, and were 0.43 eV (16%) from measured ones on average, and mostly too low.", "formation_energies": "They are VASP's, and aren't shifted to our DFT code's, since no repeat in that code gave one. Only one of the host's elements is set by our DFT code's formation energy of the host. VASP's PAW files here are lighter, and on 247 binary compounds such files' formation energies differed from our DFT code's by 2% on average, but by up to 0.6 eV an ion in oxides."}, "values": {"stable_charges": null, "transition_levels": null, "formation_energy_with_fermi_level_at_valence_band_top_eV": null, "formation_energy_with_fermi_level_in_mid_gap_eV": null}}, "HSE06": {"method": {"name": "HSE06 supercell at one k-point, with the atoms relaxed from where r²SCAN left them after a search in PBEsol, and corrected for its size", "program": "Our DFT code, after the semilocal runs in VASP 6.6.1, with our own scripts for the search, the relaxations and the size correction", "known_error": "As it's run here, 22 levels of single acceptors were 0.12 eV from measured ones on average, or 29% of their mean depth. It gave no value for 2 more, which may be the harder ones. The tests of the method as it's run here weren't blind: the calculation, and our rules for which values count, were refined after results on those cases had been seen, though nothing was fitted to them."}, "values": {"stable_charges": null, "transition_levels": null}}, "DD-RSH-CAM": {"method": {"name": "DD-RSH-CAM supercell at one k-point, with the atoms relaxed from where r²SCAN left them after a search in PBEsol, and corrected for its size", "program": "Our DFT code, after the semilocal runs in VASP 6.6.1, with our own scripts for the search, the relaxations and the size correction", "known_error": "As it's run here, 20 levels of single acceptors were 0.53 eV from measured ones on average, or 122% of their mean depth, and mostly too deep. We count that as a miss. It gave no value for 4 more, which may be the harder ones. The tests of the method as it's run here weren't blind: the calculation, and our rules for which values count, were refined after results on those cases had been seen, though nothing was fitted to them."}, "values": {"stable_charges": null, "transition_levels": null}}}, "agreement": "No functional gave this defect settled charges or levels, so there are none to compare.", "explaining_quantities": {"about": "These are for the first supercell, and the charges that came out stable, except those whose energy is only an estimate. Each functional relaxes from the last one's structure, and stops once it's predicted to gain under 8 meV more (16 in r²SCAN, after its first step), so distances may be a few hundredths of an Å off its own minimum, or still the last one's. One k-point can split bonds that should be equal, by as much as 6% for a soft centre in a narrow gap, and so a splitting of that size doesn't show a real distortion. A guest's move off its site may be false too. Orbitals are Kohn–Sham ones at the supercell's one k-point, which misses the band edges, and count from that functional's own valence-band top with no correction for the cell's charge, so they aren't transition levels. The nearest atoms needn't all be bonded.", "host_band_edges_on_r²SCAN's_structure_with_the_mean_potentials_aligned": {"r²SCAN": {"valence_band_top_eV": 0.0, "conduction_band_bottom_eV": 2.12}, "HSE06": {"valence_band_top_eV": -0.35, "conduction_band_bottom_eV": 2.29}}, "r²SCAN": {"moments_and_shares": "within VASP's atomic spheres", "nearest_atoms_of_the_replaced_atom_Å": {"Se": [2.46, 2.46, 2.47, 2.47]}, "by_charge": {"0": {"is_settled": false, "nearest_atoms_Å": {"Se": [2.89, 2.95, 2.96, 2.97]}, "guest_off_its_site_Å": 0.45, "largest_move_of_a_host_atom_Å": 0.86, "percent_of_the_trapped_carrier_on_the_guest": 6}, "-1": {"is_settled": false, "nearest_atoms_Å": {"Se": [2.9, 2.93, 2.94, 2.97]}, "guest_off_its_site_Å": 0.37, "largest_move_of_a_host_atom_Å": 0.79, "the_cell's_moment_μB": 0, "highest_filled_orbital": {"eV": 0.18, "percent_on_the_guest": 4}, "lowest_empty_orbital": {"eV": 3.66, "percent_on_the_guest": 0}}}}, "HSE06": {"moments_and_shares": "Hirshfeld's and Voronoi's, in our DFT code", "nearest_atoms_of_the_replaced_atom_Å": {"Se": [2.46, 2.46, 2.47, 2.47]}, "by_charge": {"+3": {"is_settled": false, "nearest_atoms_Å": {"Se": [2.96, 2.96, 3.0, 3.23, 3.43, 3.62], "Mg": [3.18], "Zn": [3.58, 3.6]}, "guest_off_its_site_Å": 1.46, "largest_move_of_a_host_atom_Å": 1.3, "the_cell's_moment_μB": 0, "highest_filled_orbital": {"eV": -0.18, "percent_on_the_guest": 3}, "lowest_empty_orbital": {"eV": 2.34, "percent_on_the_guest": 5}}, "+1": {"is_settled": false, "nearest_atoms_Å": {"Se": [2.92, 2.92, 2.94, 3.23, 3.29, 3.56, 3.56], "Zn": [3.13, 3.2], "Mg": [3.29]}, "guest_off_its_site_Å": 1.79, "largest_move_of_a_host_atom_Å": 1.14, "the_cell's_moment_μB": 0, "highest_filled_orbital": {"eV": 0.0, "percent_on_the_guest": 2}, "lowest_empty_orbital": {"eV": 2.89, "percent_on_the_guest": 1}}, "0": {"is_settled": false, "nearest_atoms_Å": {"Se": [2.93, 2.93, 2.94, 2.97]}, "guest_off_its_site_Å": 0.45, "largest_move_of_a_host_atom_Å": 0.91, "the_cell's_moment_μB": 1, "moment_on_the_guest_μB": 0.04, "highest_filled_orbital": {"eV": -0.02, "percent_on_the_guest": 4}, "lowest_empty_orbital": {"eV": 0.56, "percent_on_the_guest": 5}}, "-1": {"is_settled": false, "nearest_atoms_Å": {"Se": [2.92, 2.93, 2.94, 2.94]}, "guest_off_its_site_Å": 0.33, "largest_move_of_a_host_atom_Å": 0.77, "the_cell's_moment_μB": 0, "highest_filled_orbital": {"eV": 0.15, "percent_on_the_guest": 4}, "lowest_empty_orbital": {"eV": 4.24, "percent_on_the_guest": 0}}}}, "DD-RSH-CAM": {"moments_and_shares": "Hirshfeld's and Voronoi's, in our DFT code", "nearest_atoms_of_the_replaced_atom_Å": {"Se": [2.47, 2.47, 2.47, 2.47]}, "by_charge": {"+3": {"is_settled": false, "nearest_atoms_Å": {"Se": [2.94, 2.96, 2.97, 3.2, 3.4, 3.62], "Mg": [3.18], "Zn": [3.57, 3.61]}, "guest_off_its_site_Å": 1.45, "largest_move_of_a_host_atom_Å": 1.29, "the_cell's_moment_μB": 0, "highest_filled_orbital": {"eV": -0.12, "percent_on_the_guest": 4}, "lowest_empty_orbital": {"eV": 2.95, "percent_on_the_guest": 5}}, "+1": {"is_settled": false, "nearest_atoms_Å": {"Se": [2.9, 2.93, 2.95, 3.22, 3.28, 3.54, 3.57], "Zn": [3.11, 3.19], "Mg": [3.27]}, "guest_off_its_site_Å": 1.81, "largest_move_of_a_host_atom_Å": 1.1, "the_cell's_moment_μB": 0, "highest_filled_orbital": {"eV": 0.05, "percent_on_the_guest": 3}, "lowest_empty_orbital": {"eV": 3.44, "percent_on_the_guest": 1}}, "0": {"is_settled": false, "nearest_atoms_Å": {"Se": [2.9, 2.91, 2.93, 2.94]}, "guest_off_its_site_Å": 0.45, "largest_move_of_a_host_atom_Å": 0.9, "the_cell's_moment_μB": 1, "moment_on_the_guest_μB": 0.04, "highest_filled_orbital": {"eV": 0.01, "percent_on_the_guest": 4}, "lowest_empty_orbital": {"eV": 1.17, "percent_on_the_guest": 5}}, "-1": {"is_settled": false, "nearest_atoms_Å": {"Se": [2.9, 2.91, 2.91, 2.91]}, "guest_off_its_site_Å": 0.32, "largest_move_of_a_host_atom_Å": 0.74, "the_cell's_moment_μB": 0, "highest_filled_orbital": {"eV": 0.21, "percent_on_the_guest": 4}, "lowest_empty_orbital": {"eV": 4.95, "percent_on_the_guest": 0}}}}}, "structure": {"host": {"relaxed_in": "r²SCAN", "relaxed_by": "our DFT code", "cell": {"a": 5.738}, "sites": [["Mg", "1a", 0, 0, 0], ["Zn", "3c", 0, 0.5, 0.5], ["Se", "4e", 0.2562, 0.2562, 0.2562]], "starting_structure": "an ordered model of a disordered alloy, made by putting other elements into a structure from the Materials Project or the Crystallography Open Database and relaxing it with the learned potential PET-OMat"}, "defect_in_r²SCAN": {"supercell_vectors_Å": [[-5.738, -5.738, 5.738], [-5.738, 5.738, 5.738], [-5.738, 0.0, -11.475]], "the_16_nearest_atoms_from_the_guest_by_charge_Å": {"0, not settled": [["Se", 1.79, 1.57, 1.63], ["Se", -1.87, 1.27, -1.9], ["Se", 1.41, -1.88, -1.8], ["Se", -1.85, -1.93, 1.29], ["Mg", -0.25, 2.72, 2.75], ["Zn", 2.84, 2.71, -0.32], ["Zn", 2.85, -0.37, 2.74], ["Zn", -3.12, 2.58, -0.33], ["Zn", -3.14, -0.39, 2.58], ["Mg", -0.22, 2.6, -3.19], ["Zn", 2.69, -0.38, -3.16], ["Mg", -0.22, -3.25, 2.62], ["Zn", 2.71, -3.24, -0.34], ["Se", -1.64, 1.02, 4.0], ["Se", -1.64, 4.0, 1.08], ["Zn", -3.11, -0.3, -3.19]], "-1, not settled": [["Se", 1.82, 1.58, 1.61], ["Se", -1.81, 1.32, -1.89], ["Se", -1.8, -1.9, 1.33], ["Se", 1.49, -1.85, -1.78], ["Mg", -0.08, 2.73, 2.72], ["Zn", 2.86, 2.7, -0.23], ["Zn", 2.87, -0.26, 2.72], ["Zn", -3.03, 2.63, -0.31], ["Zn", -3.05, -0.33, 2.63], ["Mg", -0.14, 2.65, -3.16], ["Mg", -0.15, -3.2, 2.66], ["Zn", 2.8, -0.35, -3.11], ["Zn", 2.81, -3.2, -0.31], ["Zn", -3.06, -0.26, -3.17], ["Se", -1.55, 1.1, 4.0], ["Zn", -3.07, -3.2, -0.22]]}}}, "notes": {"on all the methods": ["Charges from +3 to −1 were calculated, in a supercell of 48 atoms whose images lie 9.9 Å apart. There, at one mean-value k-point, away from Γ, VASP relaxed 25 defect structures with PBEsol, and then, with r²SCAN, the best at each charge that the defect held. A relaxation stops, often at its first step in the second functional, once it is predicted to gain under 4 meV more in the first or 8 meV in the second (16 after its first step), and that gain is counted. One that runs out of steps may have up to 50 meV left. The size correction (after Kumagai and Oba) uses a static permittivity of 8.8.", "At a charge of +3 at least one starting structure didn't settle, or moved atoms too far out for this cell, and is left out.", "Only the nearest neighbours are listed, so longer bonds may be left out.", "Every value leaves out spin–orbit coupling, which in r²SCAN narrows the host's gap by 0.12 eV (6%).", "The host was relaxed with its symmetry kept. On a coarser k-mesh that both codes took, VASP's gap with the supercell's PAW files differs from our DFT code's in HSE06 by −0.017 eV (−0.7%), and in DD-RSH-CAM by −0.040 eV (−1.2%).", "DD-RSH-CAM's share of exact exchange comes from the electronic permittivity in r²SCAN, and wasn't made self-consistent. Fitted to the screening in the random-phase approximation on r²SCAN's bands, its inverse range is 1.21 Å⁻¹.", "The search can miss a lower structure. In the quickest 59 settled defects of a random sample, twelve further random starting structures at each charge that they held lowered the least energy at some Fermi level by over 0.1 eV in 8, in r²SCAN's first supercell, and by up to 1.3 eV (26% of that gap). This record's search had no such random structures.", "To scale any error here, 0.1 eV is 3.8% of this crystal's gap in HSE06. The tests and other runs of ours that the methods' notes cite mostly used earlier builds of the programs."], "on r²SCAN": ["The band edges are HSE06's, by our DFT code, 2.6 eV apart, with the top placed by VASP. Aligned by the mean electrostatic potential, HSE06's valence-band top lies 0.35 eV below r²SCAN's, and its conduction-band bottom 0.17 eV above r²SCAN's, whose gap is 2.12 eV with the supercell's settings. Unless it is said below, a deep level stays put while those edges move, so its depth changes by that edge's shift.", "The defect's levels aren't settled, since at a charge of +3 a rearrangement reached the far half of the cell. Started from the same rearrangement, the perfect supercell gains nothing that matters in PBEsol, so the rearrangement is the defect's own, and reaches too far for this cell.", "The study goes on without counting those runs of the defect, so none of the numbers below is settled. As the Fermi level rises through the gap, the defect's charge goes from 0 to −1. (0/−1) lies 0.79 eV above the valence-band top and 1.85 eV below the conduction-band bottom: its hole traps itself on a single Se (one with 1 K, 1 Mg and 2 Zn neighbours). That comes from the closed shell's own orbital, counted from the band edge, which avoids the self-interaction that spreads such a carrier. This level moves with that edge, so HSE06's shift is no part of its depth.", "At a charge of −1, it has 4 Se at 2.90 to 2.97 Å, where Zn had 4 Se at 2.46 Å, and lies 0.4 Å off the site, and one Se atom has moved 0.8 Å away from the defect's site. At a charge of 0 the defect has the trapped hole. 59% of its orbital is on one Se. The Se's 2 bonds to Zn, of 2.40 Å, lengthen by 0.09 Å, its bond to Mg, of 2.48 Å, lengthens by 0.11 Å, and its bond to K, of 2.90 Å, hardly changes.", "Formation energy, not settled: 1.64 eV with the Fermi level in mid-gap (2.17 eV at the valence-band top and 0.32 eV at the conduction-band bottom), under the conditions of growth that favour the defect most, with chemical potentials, counted from the elements at 0 K, of −2.18 eV for K and −1.56 eV for Zn, in equilibrium with solid ZnSe from the Materials Project, solid K₂Se₃ from the Materials Project and solid K₂Zn₃Se₄ from the Materials Project. These energies put the crystal 14 meV per atom above its competing phases of other formulas, which is within the functional's error, so it is taken as level with them, which narrows the chemical potentials' range or fixes them.", "At a charge of 0 the defect can capture an electron from the conduction-band bottom, which frees 1.85 eV. Its luminescence isn't settled, since its levels aren't, so these numbers are only for information. The atoms then move, by 2.3 amu^½ Å in mass-weighted distance, and give 0.28 eV to phonons, so the emission peaks at 1.57 eV. Of that relaxation, 0.09 eV is the correction for the cell's size, mostly for the ions' polarisation beyond it. The motion and its forces are only those within the cell. By the forces that set off that motion, the phonons' mean energy is 26 meV, and so the Huang–Rhys factor is 11. That makes the band 0.20 eV wide at half its height in the cold, and 0.29 eV at 300 K. The two states' parabolas cross 2.2 eV up, which is the classical barrier to capture without light. Any error in HSE06's gap passes into these energies.", "These further numbers aren't settled. A state at a charge of +3 isn't counted, since a rearrangement reached the far half of the cell. If it is counted, then by r²SCAN's own states, at +3, +2, +1, 0 and −1, without the trapped one, (+3/+1) lies 0.10 eV above the valence-band top.", "The chemical potentials rest on energies at 0 K in r²SCAN, by our DFT code, of the elements, the host and any competing phases, each relaxed within its symmetry and searched for lower magnetic states in small cells. Those phases were picked from lists of known and predicted crystals by earlier calculations and learned potentials' estimates, so one may have been missed. Unmeasured cells that seem to be only the host with a little of the guest weren't counted.", "The potentials depend on a compound of which our lists have no measured structure. If it isn't really so stable, the defect would usually cost less."], "on HSE06": ["The defect's levels aren't settled, since at a charge of +3 a rearrangement reached the far half of the cell. Started from the same rearrangement, the perfect supercell gains nothing that matters in PBEsol, so the rearrangement is the defect's own, and reaches too far for this cell. The study goes on without counting those runs of the defect, so none of the numbers below is settled.", "Our DFT code then relaxed the perfect cell and eight of the defect's structures in HSE06, on the same lattice. The perfect cell's atoms hardly moved. The valence-band top and the gap of 2.64 eV are HSE06's by our DFT code for the crystal's own cell, whose atoms were relaxed likewise, but on a k-mesh and with its symmetry kept. That hardly changed the gap.", "At each structure's end our DFT code searched for a lower electronic state, with the net spin free. The atoms were held in that search, so it can miss a state that is lower only once they have moved. For the states that count it found none more than 0.03 eV lower.", "As the Fermi level rises through the gap, the defect's charge goes from +3 to +1, then 0, then −1. (+3/+1) isn't settled: at a charge of +2, no state was found that holds its electron, but with a calculated band mass of 0.16 free-electron masses that would be bound too tightly for a hydrogen-like model. Whatever that state's energy, the charges +3 and +1 cross 0.00 eV above the valence-band top and 2.64 eV below the conduction-band bottom. The charge of +1 may not be stable at all, since the state at a charge of +2 may lie lower. (+1/0) lies 0.25 eV above the valence-band top and 2.39 eV below the conduction-band bottom. (0/−1) lies 0.46 eV above the valence-band top and 2.18 eV below the conduction-band bottom.", "Counting from the valence-band top, the study from r²SCAN's energies, in the same gap, has (0/−1) at 0.79 eV. That study's energy at a charge of 0 isn't plain r²SCAN's, whose self-interaction tends to spread a carrier. The trapped hole's energy is taken from its orbital, as calculated in the same structure without that carrier.", "At a charge of −1, it has 4 Se at 2.93 Å, where Zn had 4 Se at 2.46 Å, and lies 0.3 Å off the site, and one Se atom has moved 0.8 Å away from the defect's site. At a charge of 0, with one unpaired electron and 55% of the atoms' spin on one Se, it has 4 Se at 2.93 to 2.97 Å, where Zn had 4 Se at 2.46 Å, and lies 0.4 Å off the site, and one Se atom has moved 0.9 Å away from the defect's site. At a charge of +1, it has 7 Se at 2.92 to 3.56 Å, 2 Zn at 3.13 to 3.20 Å and 1 Mg at 3.29 Å, where Zn had 4 Se at 2.46 Å, and lies 1.8 Å off the site, and 2 Se atoms have moved 1.0 to 1.1 Å off their sites, and two Se have formed a bond of 2.37 Å. At a charge of +3, it has 5 Se at 2.96 to 3.43 Å, 1 Mg at 3.18 Å and 2 Zn at 3.59 Å, where Zn had 4 Se at 2.46 Å, and lies 1.5 Å off the site, and 2 Se atoms have moved 1.0 to 1.3 Å off their sites, and two Se have formed a bond of 2.39 Å.", "The defect's own relaxation in HSE06 gained 1.10 eV at +3, 0.02 eV at +1, 0.01 eV at 0 and 0.01 eV at −1. With self-interaction taken out, the study in r²SCAN traps a hole 0.79 eV from the valence-band top, at a charge of 0. Methods can differ by half an eV or more on such a carrier, even on one structure.", "At a charge of 0 the defect can capture an electron from the conduction-band bottom, which frees 2.18 eV. Its luminescence isn't settled, since its levels aren't, so these numbers are only for information. The atoms then move, by 2.5 amu^½ Å in mass-weighted distance, and give 0.26 eV to phonons, so the emission peaks at 1.92 eV. Of that relaxation, 0.06 eV is the correction for the cell's size, mostly for the ions' polarisation beyond it. The motion and its forces are only those within the cell. By the forces that set off that motion, the phonons' mean energy is 25 meV, and so the Huang–Rhys factor is 10. That makes the band 0.19 eV wide at half its height in the cold, and 0.28 eV at 300 K. The two states' parabolas cross 3.5 eV up, which is the classical barrier to capture without light. Any error in HSE06's gap passes into these energies.", "These further numbers aren't settled. Another state at a charge of +3 isn't counted, since a rearrangement reached the far half of the cell before the hybrid's own relaxation. A state at a charge of +2 isn't counted, since a carrier is held only weakly or loosely, and a distortion that wasn't calculated might trap it. If they are counted, then by HSE06's own states, at +3, +2, +1, 0 and −1, (+3/+1) lies 0.18 eV above the valence-band top, the metastable (+3/+2) lies 1.03 eV above the valence-band top and the uncounted state at a charge of +2 misses being stable by 0.85 eV.", "This K has no valence electron left to give once the defect's charge is −1, so at +1 and +3 the further holes are on the host's atoms."], "on DD-RSH-CAM": ["The defect's levels aren't settled, since at a charge of +3 a rearrangement reached the far half of the cell. Started from the same rearrangement, the perfect supercell gains nothing that matters in PBEsol, so the rearrangement is the defect's own, and reaches too far for this cell. The study goes on without counting those runs of the defect, so none of the numbers below is settled.", "Our DFT code then relaxed the perfect cell and eight of the defect's structures in DD-RSH-CAM, on the same lattice. The perfect cell's atoms moved by up to 0.02 Å, which gained 0.03 eV, and the defect's structures were given the same moves beforehand. The valence-band top and the gap of 3.37 eV are DD-RSH-CAM's by our DFT code for the crystal's own cell, whose atoms were relaxed likewise, but on a k-mesh and with its symmetry kept. That widened the gap by 0.01 eV. DD-RSH-CAM's share of exact exchange falls from 100% at short range to 17% at long range, which is the inverse of the crystal's electronic permittivity, and is half way between at 0.4 Å.", "At each structure's end our DFT code searched for a lower electronic state, with the net spin free. The atoms were held in that search, so it can miss a state that is lower only once they have moved. For the states that count it found none more than 0.03 eV lower.", "As the Fermi level rises through the gap, the defect's charge goes from +3 to +1, then 0, then −1. (+3/+1) lies 0.34 eV above the valence-band top and 3.04 eV below the conduction-band bottom. It takes more than one electron at once (negative U), and there the charge +2 lies 0.58 eV higher. (+1/0) lies 0.59 eV above the valence-band top and 2.79 eV below the conduction-band bottom. (0/−1) lies 0.80 eV above the valence-band top and 2.57 eV below the conduction-band bottom.", "Counting from the valence-band top, the study from r²SCAN's energies, in HSE06's gap of 2.6 eV, has (0/−1) at 0.79 eV. That puts (0/−1) 1.85 eV below HSE06's conduction-band bottom. That study's energy at a charge of 0 isn't plain r²SCAN's, whose self-interaction tends to spread a carrier. The trapped hole's energy is taken from its orbital, as calculated in the same structure without that carrier.", "At a charge of −1, it has 4 Se at 2.91 Å, where Zn had 4 Se at 2.47 Å, and lies 0.3 Å off the site, and one Se atom has moved 0.7 Å away from the defect's site. At a charge of 0, with one unpaired electron and 61% of the atoms' spin on one Se, it has 4 Se at 2.90 to 2.94 Å, where Zn had 4 Se at 2.47 Å, and lies 0.4 Å off the site, and one Se atom has moved 0.9 Å away from the defect's site. At a charge of +1, it has 5 Se at 2.90 to 3.28 Å, 2 Zn at 3.11 to 3.19 Å and 1 Mg at 3.27 Å, where Zn had 4 Se at 2.47 Å (of which 1 Se is now 3.57 Å away), and lies 1.8 Å off the site, and 2 Se atoms have moved 1.0 to 1.1 Å off their sites, and two Se have formed a bond of 2.37 Å. At a charge of +3, it has 5 Se at 2.94 to 3.40 Å, 1 Mg at 3.18 Å and 1 Zn at 3.57 Å, where Zn had 4 Se at 2.47 Å, and lies 1.4 Å off the site, and 2 Se atoms have moved 1.0 to 1.3 Å off their sites, and two Se have formed a bond of 2.37 Å.", "The defect's own relaxation in DD-RSH-CAM gained 1.26 eV at +3, 0.24 eV at +2, 0.03 eV at +1, 0.02 eV at 0 and 0.01 eV at −1. With self-interaction taken out, the study in r²SCAN traps a hole 0.79 eV from the valence-band top, at a charge of 0. Methods can differ by half an eV or more on such a carrier, even on one structure.", "At a charge of 0 the defect can capture an electron from the conduction-band bottom, which frees 2.57 eV. Its luminescence isn't settled, since its levels aren't, so these numbers are only for information. The atoms then move, by 2.8 amu^½ Å in mass-weighted distance, and give 0.31 eV to phonons, so the emission peaks at 2.26 eV. Of that relaxation, 0.06 eV is the correction for the cell's size, mostly for the ions' polarisation beyond it. The motion and its forces are only those within the cell. By the forces that set off that motion, the phonons' mean energy is 26 meV, and so the Huang–Rhys factor is 12. That makes the band 0.21 eV wide at half its height in the cold, and 0.31 eV at 300 K. The two states' parabolas cross 4.1 eV up, which is the classical barrier to capture without light. Any error in DD-RSH-CAM's gap passes into these energies.", "These further numbers aren't settled. Another state at a charge of +3 isn't counted, since a rearrangement reached the far half of the cell before the hybrid's own relaxation. If it is counted, then by DD-RSH-CAM's own states, at +3, +2, +1, 0 and −1, (+3/+1) lies 0.48 eV above the valence-band top.", "This K has no valence electron left to give once the defect's charge is −1, so at +1 and +3 the further holes are on the host's atoms."]}, "run_times": ["HSE06 single point, with a search for lower states, in our DFT code, 2 runs (48 atoms): 69 to 113 s each on 8 vCPUs (AMD EPYC).", "HSE06 relaxation, with a search for lower states, in our DFT code, 10 runs (48 atoms): 54 to 976 s each on 8 vCPUs (AMD EPYC, Intel Xeon).", "HSE06 band edges of the host in our DFT code (8 atoms): 8 s on 16 vCPUs (AMD EPYC).", "HSE06 relaxation of the host's own cell in our DFT code (8 atoms): 14 s on 8 vCPUs (AMD EPYC).", "HSE06 band edges of the host in our DFT code (8 atoms): 13 s on 8 vCPUs (AMD EPYC).", "DD-RSH-CAM single point, with a search for lower states, in our DFT code, 2 runs (48 atoms): 151 to 156 s each on 8 vCPUs (AMD EPYC, Intel Xeon).", "DD-RSH-CAM relaxation, with a search for lower states, in our DFT code, 10 runs (48 atoms): 108 to 2,625 s each on 8 vCPUs (AMD EPYC, Intel Xeon).", "DD-RSH-CAM band edges of the host in our DFT code (8 atoms): 13 s on 16 vCPUs (AMD EPYC).", "DD-RSH-CAM relaxation of the host's own cell in our DFT code (8 atoms): 32 s on 8 vCPUs (Intel Xeon).", "DD-RSH-CAM band edges of the host in our DFT code (8 atoms): 18 s on 8 vCPUs (Intel Xeon)."]}